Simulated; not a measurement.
{"formula": "Sc3MgCu8", "space_group": "P3m1", "property": "optical response and colour of a metal", "method": {"name": "r²SCAN", "program": "dft", "known_error": "In our tests on 21 metals, its reflectance near 633 nm missed the measured one by 4 percentage points in the median, but by 19 to 28 in copper, TiN and AuAl₂, and in an earlier test by 38 in VN."}, "notes": ["The spectrum is that of independent particles, without local fields or spin–orbit coupling. The free electrons' damping isn't calculated, but taken as 0.1 eV. The transitions between bands are smeared by 0.1 eV, and their lifetimes, which would smooth peaks and dips, are left out.", "A reflectance is a flat surface's at normal incidence, and the colour is that of its mirror reflection in daylight. They and ε are means over polarisations. The film is free-standing and has that mean ε, and the sunlight is AM1.5G. The sphere is far smaller than the wavelength, and a value for a range is a mean over photon energy.", "r²SCAN puts the filled d bands of Cu too high, so any transitions from them begin too low, in a true metal by some tenths of an eV.", "The lowest plasmon is taken as the first energy at which ε₁ rises through zero with an ε₂ under 2, or under 5 if that zero is sharp. The strongest peak of energy loss can lie far higher. Over 8 eV ε₁ often grazes zero, so the plasmon can be many eV wide, and another zero could have counted. Its energy hasn't been tested against measurement."], "values": {"unscreened_plasma_energy_of_free_electrons_eV": 3.41, "least_unscreened_plasma_energy_over_polarisations_eV": 2.96, "polarisation_of_plasmon_and_onset": "across c", "lowest_plasmon_eV": 12.35, "interband_onset_eV": null, "reflectance_percent": {"450 nm": 54, "550 nm": 56, "633 nm": 64, "650 nm": 64}, "permittivity_at_633_nm": {"ε1": -9.0, "ε2": 15}, "interband_ε2": {"0.5 eV": 112, "0.75 eV": 62, "1 eV": 46, "1.25 eV": 27, "1.5 eV": 20, "2 eV": 14, "3 eV": 10, "5 eV": 6.5}, "plasmonic_quality_−ε1/ε2_at_633_nm": 0.6, "colour_CIELAB": {"L*": 80, "a*": 3, "b*": 3, "C*": 5}, "sunlight_absorbed_by_an_opaque_piece_percent": 34, "daylight_through_a_10_nm_film_percent": 30, "width_of_hyperbolic_range_eV": 0.0, "absorption_of_a_small_sphere_in_water_um2_per_um3": {"400 to 700 nm": 20, "700 to 1350 nm": 4.7}, "mean_interband_ε2_from_800_to_2500_nm": 47}, "structure": {"cell": {"a": 4.986, "c": 8.102}, "sites": [["Sc", "1a", 0, 0, 0], ["Sc", "1a", 0, 0, 0.3841], ["Sc", "1b", "1/3", "2/3", 0.521], ["Mg", "1b", "1/3", "2/3", 0.8936], ["Cu", "1c", "2/3", "1/3", 0.4459], ["Cu", "1c", "2/3", "1/3", 0.9469], ["Cu", "3d", 0.4979, 0.5021, 0.1989], ["Cu", "3d", 0.8344, 0.1656, 0.6978]], "relaxed_in": "r²SCAN", "starting_structure": "a calculated one from the Alexandria database"}, "ground_state": {"method": "r²SCAN", "program": "dft", "energy_above_hull_meV_per_atom": 8, "magnetic_order": "none"}, "notes_on_the_results": {"notes": ["The free electrons' plasma energy is 3.41 eV (3.6 across c and 3.0 along c). The plasmon is given for light polarised across c, where the crystal conducts best. With the transitions between bands, the lowest plasmon lies at 12.35 eV, where that polarisation's ε₁ rises through zero and ε₂, with the free electrons' part, is 1.1.", "For light polarised across c, the ε₂ of the transitions between bands is already over 1 at 0.3 eV, the lowest energy that is looked at, so no onset is given. A clear window, in which it stays under 1 just above the plasmon, is looked for only where the plasmon lies under 5 eV.", "At 633 nm, depending on the polarisation, it reflects 66% across c and 60% along c, a contrast of 6 points.", "The absorption of a small sphere of it in water has no strong, clear peak between 0.5 and 5 eV, but rises to 77 μm² per μm³ by 5 eV. The sphere's plasmon needs ε₁ near −3.5 and a small ε₂."]}, "run_times": {"this_property": ["r²SCAN single point with independent-particle optics (12 atoms, 450 k-points, 169 bands, k·p interpolation between the k-points): 2.9 min on 4 vCPUs (Intel Xeon)."]}}